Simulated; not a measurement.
{"step": "HI* + O* → OH* + I*", "face": "NbSi₂(10-12)", "about": "Part of a network of reactions for the thermal atomic layer deposition of NbSi2 on itself. The slab was cut from the crystal at rev-vdW-DF2's lattice (a = 4.810, c = 6.607 Å), and is 7.6 Å thick, with its lowest 52% of atoms held and Si outermost. In rev-vdW-DF2 it had the lowest surface energy, by only 1 to 3%, of 24 endings of 6 low-index faces that aren't polar, each in its smallest cell, at chemical potentials midway between those of the film's equilibria with its two neighbouring solids. In rev-vdW-DF2's tests of this slab with Cl, CO and an adatom, a finer k-mesh than the energies' moved an energy of adsorption by up to 0.006 eV (0.5%), a wider cell (where the site was the same) by 0.01 eV (1.0%), and more held layers by 0.03 eV (2.5%), where the percentages are of those energies' mean size.", "method": "Plane-wave PAW DFT in our DFT code. rev-vdW-DF2 made the structures and vibrations, from starts that learned potentials proposed, and r²SCAN+rVV10, optB88-vdW and RPBE are single points on those structures. optB88-vdW is close kin to rev-vdW-DF2, so their agreement shows little, and RPBE has no dispersion, so it binds large fragments too weakly. A star marks what is adsorbed. Each fragment is alone in its cell on a clean face, where a film that grows is crowded and rough. Energies are electronic, with no zero-point energy unless they say so. The slab is Nb27Si60, with its lowest 45 atoms held, in a cell of 1.53 nm² by 22.5 Å, with a dipole correction. Its k-mesh is 2×2 shifted for structures and 3×3 shifted for energies, which are extrapolated from a Gaussian smearing of 0.2 eV. Each energy had a search for lower electronic states. rev-vdW-DF2's also tested for a magnet, and the other methods have spin only where it found one. Wavenumbers are with the slab held still, so by the reduced mass the stretch of a bond to one of its atoms is too low, by up to about half where that atom is much the lighter. Reactants and products are each at their lowest found, and apart, from runs that aren't among those timed here. Atoms count as bonded within 1.22 times the sum of their covalent radii plus 0.1 Å, and hollows of different stacking aren't told apart.", "search": "The learned potential PET-MAD began 18 scans and 40 guesses with the bonds half made, and refined the lowest, which it also tried at 24 other places. Another learned potential climbed from 32 copies of the lowest tops. DFT tried 4 of the lowest paths, and a lower one may exist. Moves between sites and conformers are taken to be faster than the step. One calculator jumped between all these structures, which is the likely cause of any warning on its trajectory's energy.", "known_errors": ["Against 15 barriers of small molecules on Ru, Rh, Ir and NiAl, derived from measurements (three are those of functionals that match molecular beams, one of them RPBE), the mean absolute error was 0.41 eV (46% of the mean size) in rev-vdW-DF2, 0.50 (55%) in r²SCAN+rVV10, 0.35 (39%) in optB88-vdW and 0.16 (18%) in RPBE. On average rev-vdW-DF2 put the 7 from the gas 0.56 eV (77%) too low, the 5 splittings on the surface 0.29 eV (31%) too low and the 3 recombinations 0.28 eV (22%) too high. In rev-vdW-DF2, 29 differences between them of over 0.2 eV (0.87 on average) were 58% off, and 86% had the right sign. So rev-vdW-DF2 missed our pass mark (0.2 eV and 25%, with differences under 50% off and 85% right in sign). RPBE met it. Trends between faces are barely tested. No measured case had a halogen, a precursor or a large ligand, or was on Mo or a silicide.", "A random 162 steps were searched again on PET-MAD alone, about three times as hard and from another seed. In rev-vdW-DF2 its top was over 0.1 eV lower (about 14% of a typical barrier) in 24, and that much higher in 11. Only 10 of the lower ones were converged saddles that lead to the products, and those were at most 0.5 eV lower.", "As a test of the program alone, VASP made r²SCAN+rVV10 single points on the same structures for 1099 steps of smaller fragments without spin. Its barriers differed from our DFT code's by a mean 0.004 eV (0.6% of their mean size), and by at most 0.03."], "outcome": "The top is a saddle that was converged on DFT's forces, with a negative curvature along its mode. DFT relaxations from its two sides gave the structures before and after it. Those could stop at 0.05 eV/Å, so either may be a shelf and no true minimum.", "top_above_the_reactants_eV": {"rev-vdW-DF2": 0.07, "r²SCAN+rVV10": 0.11, "optB88-vdW": 0.05, "RPBE": 0.08, "range": "0.06 eV, of values near zero (0.06 eV without RPBE)"}, "reaction_energy_eV": {"rev-vdW-DF2": -1.11, "r²SCAN+rVV10": -1.32, "optB88-vdW": -0.99, "RPBE": -1.15, "range": "0.33 eV, 29% of their mean size (0.33 eV without RPBE)", "signs": "agree"}, "rates": {"about": "By transition-state theory, at kT/h over the highest in free energy of the top and the two sides, with no tunnelling, diffusion or count of equivalent paths. Where two fragments meet, a constant is per site, and is to be multiplied by both coverages. The adsorbate's atoms vibrate harmonically on a rigid slab, with imaginary modes and those under 50 cm⁻¹ raised to that, which understates the entropy of what is loosely bound.", "°C": [200, 300, 400], "forward": {"rev-vdW-DF2_zero_point_change_to_the_top_eV": -0.03, "rev-vdW-DF2_prefactor_over_the_top_at_300_°C_per_s": "2.0e+12", "log10_rate_constant_per_s": {"rev-vdW-DF2": [12.0, 12.0, 12.1], "r²SCAN+rVV10": [11.5, 11.6, 11.7], "optB88-vdW": [12.1, 12.1, 12.2], "RPBE": [11.9, 11.9, 12.0], "range": [0.6, 0.5, 0.5], "range_without_RPBE": [0.6, 0.5, 0.5]}}, "backward": {"rev-vdW-DF2_zero_point_change_to_the_top_eV": -0.16, "rev-vdW-DF2_prefactor_over_the_top_at_300_°C_per_s": "5.4e+12", "log10_rate_constant_per_s": {"rev-vdW-DF2": [1.9, 3.8, 5.2], "r²SCAN+rVV10": [-0.8, 1.6, 3.3], "optB88-vdW": [3.4, 5.0, 6.2], "RPBE": [1.4, 3.4, 4.8], "range": [4.2, 3.4, 2.9], "range_without_RPBE": [4.2, 3.4, 2.9]}}}, "in_rev-vdW-DF2": {"apart": {"HI*": "I to 1 Nb", "O*": "O to 2 Nb and 1 Si", "I*": "I to 1 Nb and 1 Si", "OH*": "O to 1 Nb and 1 Si"}, "along_the_path": {"before": {"eV_against_the_top_on_the_structures_mesh": -0.03, "parting_I1–H2_Å": 1.65, "forming_H2–O3_Å": 1.9, "bonded": "O to 2 Nb and 1 Si"}, "top": {"eV_against_the_top_on_the_structures_mesh": 0.0, "parting_I1–H2_Å": 1.76, "forming_H2–O3_Å": 1.46, "bonded": "O to 2 Nb and 1 Si"}, "after": {"eV_against_the_top_on_the_structures_mesh": -0.43, "parting_I1–H2_Å": 2.6, "forming_H2–O3_Å": 1.0, "bonded": "I to 1 Si; O to 2 Nb and 1 Si"}}, "at_the_top": {"bonds_to_the_slab_Å": {"O3–Si(s)": [1.76], "O3–Nb(s)": [2.19, 2.27]}, "own_bonds_Å": {"I1–H2": 1.76}, "bader_charge_e": -1.38, "bader_charges_e": {"I1": -0.21, "H2": 0.21, "O3": -1.39}, "work_function_eV": {"clean": 4.98, "with_it": 5.12}, "d_band_centre_of_the_bonded_atoms_when_clean_eV": 0.6, "largest_move_of_a_slab_atom_Å": 0.82, "wavenumbers_cm-1": "241i 19 35 127 305 458 696 753 1018", "structure_Å": "I1 0.00 0.00 2.64; H2 0.73 -0.84 1.27; O3 1.00 -1.55 0.02; Nb(s) -0.12 -0.39 -1.58; Nb(s) 2.86 -1.54 -1.14; Si(s) -0.26 -2.78 -0.14"}}, "notes_on_the_results": {"doubts": ["O* moves an atom of the slab by 0.78 Å, so it doesn't simply lie on the face as that was cut.", "The top moves an atom of the slab by 0.82 Å, so it doesn't simply lie on the face as that was cut."]}, "run_times": ["a search for a fragment's poses with the learned potential PET-MAD (89 atoms): 140 s on 16 vCPUs (AMD EPYC).", "a search for a step's saddles with the learned potential PET-MAD (90 atoms): 1,803 s on 16 vCPUs (AMD EPYC).", "rev-vdW-DF2 search for a saddle and its ends in our DFT code, with the learned potential PET-MAD choosing the steps, 2 runs (90 atoms): 526 to 879 s each on 16 vCPUs (AMD EPYC).", "rev-vdW-DF2 relaxation of a slab in our DFT code (87 atoms): 33 s on 16 vCPUs (AMD EPYC).", "rev-vdW-DF2 single point on a slab in our DFT code, with a search for lower electronic states, 3 runs (87 to 90 atoms): 16 to 197 s each on 16 vCPUs (AMD EPYC).", "r²SCAN+rVV10 single point on a slab in our DFT code, with a search for lower electronic states, 2 runs (87 to 90 atoms): 126 to 387 s each on 16 vCPUs (AMD EPYC, Intel Xeon).", "optB88-vdW single point on a slab in our DFT code, with a search for lower electronic states, 2 runs (87 to 90 atoms): 36 to 42 s each on 16 vCPUs (AMD EPYC).", "RPBE single point on a slab in our DFT code, with a search for lower electronic states, 2 runs (87 to 90 atoms): 31 to 90 s each on 16 vCPUs (AMD EPYC, Intel Xeon).", "searches for saddles and their ends with a learned potential, and not DFT (90 atoms): 12 s on one shared H100.", "rev-vdW-DF2 force constants of an adsorbate by finite differences in our DFT code (90 atoms): 317 s on 16 vCPUs (Intel Xeon)."]}